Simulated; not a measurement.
{"formula": "BaAu3Ga", "space_group": "I4mm", "property": "optical response and colour of a metal", "method": {"name": "r²SCAN", "program": "dft", "known_error": "In our tests on 21 metals, its reflectance near 633 nm missed the measured one by 4 percentage points in the median, but by 19 to 28 in copper, TiN and AuAl₂, and in an earlier test by 38 in VN."}, "notes": ["The spectrum is that of independent particles, without local fields or spin–orbit coupling. The free electrons' damping isn't calculated, but taken as 0.1 eV. The transitions between bands are smeared by 0.1 eV, and their lifetimes, which would smooth peaks and dips, are left out.", "A reflectance is a flat surface's at normal incidence, and the colour is that of its mirror reflection in daylight. They and ε are means over polarisations. The film is free-standing and has that mean ε, and the sunlight is AM1.5G. The sphere is far smaller than the wavelength, and a value for a range is a mean over photon energy. The dip is the lowest clear local minimum from 390 to 750 nm, and its place is only rough.", "r²SCAN puts the filled d bands of Au too high, so any transitions from them begin too low, in a true metal by some tenths of an eV.", "The lowest plasmon is taken as the first energy at which ε₁ rises through zero with an ε₂ under 2, or under 5 if that zero is sharp. The strongest peak of energy loss can lie far higher. Over 8 eV ε₁ often grazes zero, so the plasmon can be many eV wide, and another zero could have counted. Its energy hasn't been tested against measurement."], "structure": {"cell": {"a": 4.835, "c": 10.076}, "sites": [["Ba", "2a", 0, 0, 0], ["Au", "2a", 0, 0, 0.3968], ["Au", "4b", 0, 0.5, 0.2412], ["Ga", "2a", 0, 0, 0.6467]], "relaxed_in": "r²SCAN", "starting_structure": "a guess, made by putting other elements into another crystal's structure, and relaxing or resizing it with learned potentials"}, "values": {"unscreened_plasma_energy_of_free_electrons_eV": 4.11, "least_unscreened_plasma_energy_over_polarisations_eV": 3.39, "polarisation_of_plasmon_and_onset": "across c", "lowest_plasmon_eV": 9.7, "interband_onset_eV": null, "reflectance_percent": {"450 nm": 60, "550 nm": 64, "633 nm": 52, "650 nm": 48}, "permittivity_at_633_nm": {"ε1": 2.4, "ε2": 20}, "dip_in_reflectance": {"wavelength_nm": 680, "reflectance_percent": 45}, "interband_ε2": {"0.5 eV": 61, "0.75 eV": 57, "1 eV": 41, "1.25 eV": 29, "1.5 eV": 14, "2 eV": 21, "3 eV": 6.8, "5 eV": 5.4}, "colour_CIELAB": {"L*": 82, "a*": -6, "b*": 2, "C*": 7}, "sunlight_absorbed_by_an_opaque_piece_percent": 38, "daylight_through_a_10_nm_film_percent": 24, "width_of_hyperbolic_range_eV": 0.0, "absorption_of_a_small_sphere_in_water_um2_per_um3": {"400 to 700 nm": 23, "700 to 1350 nm": 6.6}, "mean_interband_ε2_from_800_to_2500_nm": 40}, "ground_state": {"method": "r²SCAN", "program": "dft", "energy_above_hull_meV_per_atom": 18, "magnetic_order": "none"}, "notes_on_the_results": {"notes": ["The free electrons' plasma energy is 4.11 eV (4.4 across c and 3.4 along c). The plasmon is given for light polarised across c, where the crystal conducts best. That polarisation's ε₁ first rises through zero at 1.80 eV, but with an ε₂ of 11 that is too damped to count as a plasmon. The lowest zero that is sharp, or has little loss, is the plasmon at 9.70 eV.", "Up to 8 eV, the mean ε₂ of the transitions between bands has local peaks of 60 at 0.5 eV and 22 at 2.1 eV. For light polarised across c, the ε₂ of the transitions between bands is already over 1 at 0.3 eV, the lowest energy that is looked at, so no onset is given. A clear window, in which it stays under 1 just above the plasmon, is looked for only where the plasmon lies under 5 eV.", "At 633 nm, depending on the polarisation, it reflects 51% across c and 54% along c, a contrast of 4 points by the unrounded values.", "Between 0.5 and 5 eV, a small sphere of it in water absorbs with its most prominent peak at 3.30 eV, where its cross-section for each volume is 64 μm² per μm³ and ε is −2.3 + 4.1i for the polarisation that absorbs most. The sphere's plasmon needs ε₁ near −3.5 and a small ε₂.", "From 3.59 eV to 5.40 eV, ε₁ is negative for one polarisation and positive for another, and that is the widest of several such stretches. But to count as hyperbolic it has to be larger in size than ε₂ in both, and no such range is 0.05 eV wide. Within that stretch it comes nearest at 4.12 eV, where ε is −1.9 + 5.6i across c and 2.6 + 4.5i along c.", "The remaining notes are on the crystal's structure and ground state.", "The crystal lies 18 meV per atom above another structure of this formula, one from our own calculations in space group P4/nmm."]}, "run_times": {"this_property": ["r²SCAN single point with independent-particle optics (5 atoms, 600 k-points, 80 bands, k·p interpolation between the k-points): 59 s on 4 vCPUs (AMD EPYC)."]}}